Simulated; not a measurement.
{"formula": "Ni2GaAl", "space_group": "P4/mmm", "property": "orbital make-up of the electronic states", "method": {"name": "r²SCAN, with Löwdin's projections of the states", "program": "our DFT code", "known_error": "In our tests on 61 crystals, our DFT code and VASP agreed within 0.05 eV on a centre and 1 point on a share nine times in ten, but another choice of orbitals often changes a share by 10 to 60% of itself, and typically moves a centre by 0.1 eV, or by 0.3 for an early metal's d and 0.7 for a metal's p."}, "notes": ["Our DFT code projects the states on free atoms' orbitals, made orthogonal by Löwdin's method, and our own script averages over energy, so counts and shares are approximate.", "A shell's centre is the mean energy of the middle 80% of its filled states, over all its element's atoms, and its marks are the means around their 10% and 90% points. Its count includes its share of the bonds, so a formally empty shell has one too.", "Energies are from the Fermi level, and states are counted down to −12 eV, or −17 for Ga 4s, Ga 4p and Al 3p. A shell may have gaps between its marks, so its centre is a mean and needn't be a level. Weight in a distant band can pull a mark far out, and the centre too.", "Densities of states are of both spins, and are converged to about 5%, except beside narrow peaks and in dips. Those at the Fermi level are averaged over about 0.1 eV, so beside a steep edge they take in its tail.", "The rest of the states lies in shells that aren't named, such as most elements' outer s, or in no orbital, as between the atoms. Most metals' empty p shells aren't projected on, so their neighbours' counts and shares take in part of that weight."], "structure": {"cell": {"a": 2.881, "c": 5.697}, "sites": [["Ni", "2g", 0, 0, 0.2508], ["Ga", "1c", 0.5, 0.5, 0], ["Al", "1d", 0.5, 0.5, 0.5]], "relaxed_in": "r²SCAN", "starting_structure": "a calculated one from the Alexandria database"}, "values": {"filled_shells": {"Ni 3d": {"electrons_per_atom": 8.9, "centre_eV": -2.31, "lower_mark_eV": -4.0, "upper_mark_eV": -1.0}, "Ga 4s": {"electrons_per_atom": 1.1, "centre_eV": -7.92, "lower_mark_eV": -11.1, "upper_mark_eV": -4.4}, "Ga 4p": {"electrons_per_atom": 2.4, "centre_eV": -4.75, "lower_mark_eV": -9.2, "upper_mark_eV": -1.3}, "Al 3p": {"electrons_per_atom": 2.4, "centre_eV": -4.67, "lower_mark_eV": -8.8, "upper_mark_eV": -1.4}}, "states_at_the_fermi_level_per_eV_per_atom": 0.4, "mean_states_per_eV_per_atom_in_ranges_from_the_fermi_level": {"−1.5 to 0 eV": 0.53, "−0.3 to 0 eV": 0.48, "0 to 0.3 eV": 0.36, "0 to 1.5 eV": 0.25}, "shares_at_the_fermi_level_percent": {"Ni 3d": 59, "Ga 4p": 15, "Al 3p": 14, "Ga 4s": 3, "the rest": 9}, "states_at_the_fermi_level_per_eV_per_atom_of_its_element": {"Ni 3d": 0.47, "Ga 4s": 0.046, "Ga 4p": 0.24, "Al 3p": 0.23}}, "ground_state": {"method": "r²SCAN", "program": "our DFT code", "energy_above_hull_meV_per_atom": 17, "magnetic_order": "none"}, "notes_on_the_results": {"notes": ["Within 1.5 eV of the Fermi level the density of states, per eV and atom and averaged over about 0.1 eV, is highest (1.09) at the lower end of that range. Within 1.5 eV of the Fermi level it is lowest (0.16) at the upper end of that range."]}, "run_times": {"this_property": ["Our DFT code, r²SCAN single point with density of states (4 atoms, 864 k-points, 6,348-point k-mesh for the density of states): 14 s on 4 vCPUs (AMD EPYC)."]}}